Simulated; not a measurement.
{"material": "amorphous SiO₂/largely crystalline HfO₂ with an oxide layer of 50% Ca and 50% Pb", "family": "dipole layers between amorphous silica and largely crystalline hafnia", "design": {"dopant": "Ca", "codopant": "Pb", "share": 50}, "added_cations_1e14_per_cm2": {"Ca": 3.63, "Pb": 3.63}, "method": "Learned potentials made this structure. NEP89 quenched the two films, and PET-MAD relaxed them, and then, with every mass set to 25 u, melted the middle of the stack at 5000 K, held it at 3200 K for 4.5 ps, cooled it to 1400 K in 9 ps and then to 100 K, and relaxed it. r²SCAN at 500 eV (PAW, Γ point, dipole correction) then relaxed it for up to 12 steps, towards 0.12 eV/Å. Atoms tagged 0 stayed where the potentials put them, and those tagged 2 moved as one body. The undoped stacks' and crystalline oxides' values were calculated beforehand in the DFT code, with the same PAW files. A threshold shift is the vacuum step of a blank, which is the same stack with a layer of HfO₂, less this stack's.", "check_against_measurements": "This method missed its check: for six elements, differences between mean shifts were 0.32 V off, where 0.25 was allowed and predicting no change gives 0.44. That supports a large change's direction, and not its size. The other quantities are unchecked. No measured shift was compared for Ca. No measured shift was compared for Pb.", "limits": "There is no silicon channel, gate metal or fixed charge, and the layer was put at the interface by hand. The potentials have no explicit long-range electrostatics. PET-MAD's energies favour large dipoles more than r²SCAN's do, so it probably exaggerates differences between layers. The slab's free faces can set its gap. The melt's height is fixed by an assumed volume for each oxide, which the added thickness mostly repeats.", "note": "This is one small glass. Its step scatters from glass to glass by 0.6 to 1.2 V, depending on the layer, so only the mean of many is a prediction. A state's shares are as the DFT code divides it among the atoms, and another division would give other shares.", "zero_of_the_shifts": "The blank only adds HfO₂ to HfO₂, which should shift nothing, yet its vacuum step lies 0.26 ± 0.05 V from that of the stack with no layer, for an unknown cause. So the zero of these shifts is unsure by about that much, and those from the blank were mostly more negative than the measured ones.", "threshold_shift_of_all_cells_V": {"mean": -0.841, "standard_error": 0.073, "cells": 128, "mean_from_the_stack_with_no_layer": -0.576}, "r2SCAN": {"vacuum_step_hafnia_less_silica_eV": -0.311, "slab_gap_eV": 3.953, "highest_filled_state_shares": {"Si": 0.02, "O": 0.75, "Hf": 0.01, "Pb": 0.21, "Ca": 0.0}, "lowest_empty_state_shares": {"Si": 0.13, "O": 0.53, "Hf": 0.03, "Pb": 0.3, "Ca": 0.02}, "threshold_shift_V": -1.601, "largest_force_left_eV_per_angstrom": 0.104, "dopants": {"Ca": {"effective_coordination_number": 4.92, "oxygen_bond_angstrom": 2.303, "share_of_its_oxygens_on_Si": 0.76, "share_of_its_oxygens_on_Hf": 0.35}, "Pb": {"effective_coordination_number": 3.98, "oxygen_bond_angstrom": 2.4, "share_of_its_oxygens_on_Si": 0.71, "share_of_its_oxygens_on_Hf": 0.47}}, "Si_O_Si_bridges": 40, "oxygens_on_one_Si": 16, "O_O_bonds": 0}, "structure_from_the_learned_potentials": {"cell_angstrom": [10.5, 10.5, 29.0], "elements": "Si Si O O O O Si Si O Si Si Si O O Si O O O O O Si Si Si O Si Si O O Si Si O Si O O O O O Si Si O O O O O O O O O O O Si O Si O O O Si O O O Si O O O O O O O O Si Si O O O O O O O O Hf Hf O Hf Hf O O Hf O O Hf Hf O O O Hf O O O O O O O Hf O O Hf Hf Hf Hf O O Hf Hf O O O Hf Hf O O O O O O Hf O O Hf Hf O O O O Hf O O Hf O O O Hf O Hf O Pb O Ca O Ca Pb O O Ca Ca O Pb O O Pb O", "tags": "0101000101110111110101010110000011101111000110111011010110100001100110101222221122222221122112121212111111122221122122211121221212122111112211111111111111111111", "positions_angstrom": [[0.085, 1.847, 6.236], [1.183, 8.379, 9.348], [5.733, 1.923, 8.898], [1.62, 4.354, 11.513], [9.48, 2.924, 5.604], [9.494, 8.159, 6.176], [8.336, 3.964, 6.231], [1.232, 8.608, 16.832], [6.788, 7.422, 5.946], [2.906, 4.72, 12.477], [6.726, 2.056, 10.158], [2.091, 10.097, 11.817], [6.843, 3.628, 5.657], [3.448, 0.566, 11.62], [5.246, 4.538, 10.474], [2.578, 6.027, 13.317], [5.39, 9.507, 12.582], [4.151, 6.238, 16.494], [8.656, 5.58, 6.127], [4.81, 7.643, 14.441], [0.212, 9.227, 6.527], [10.474, 4.225, 11.401], [4.4, 2.756, 8.503], [9.977, 3.452, 12.763], [8.275, 7.118, 6.608], [6.781, 7.116, 9.372], [10.485, 7.539, 10.008], [4.267, 8.167, 5.164], [3.259, 9.254, 5.914], [3.869, 7.798, 8.283], [1.657, 8.867, 5.803], [5.261, 3.991, 5.918], [5.805, 3.896, 14.332], [6.091, 5.646, 9.621], [9.59, 8.176, 12.403], [4.216, 2.88, 5.293], [1.931, 9.408, 10.313], [4.631, 2.852, 14.31], [4.976, 0.483, 12.195], [6.441, 3.505, 10.87], [1.594, 2.156, 5.686], [10.28, 0.24, 6.04], [2.362, 7.375, 8.711], [5.294, 7.977, 9.286], [2.374, 8.88, 12.823], [8.092, 7.309, 8.228], [8.247, 1.806, 9.595], [3.342, 3.442, 13.424], [5.007, 1.378, 13.616], [3.715, 9.208, 7.485], [10.002, 3.873, 14.375], [4.369, 9.106, 16.421], [5.203, 6.975, 5.843], [0.59, 2.918, 15.23], [8.313, 3.641, 7.812], [5.893, 5.887, 19.944], [3.93, 7.654, 15.758], [0.012, 2.103, 7.837], [7.76, 7.419, 10.656], [4.516, 6.73, 7.283], [3.172, 1.799, 5.964], [5.078, 5.465, 5.218], [3.427, 1.845, 7.574], [4.024, 3.636, 9.801], [10.066, 3.551, 9.957], [3.462, 0.288, 5.407], [4.916, 3.97, 7.53], [0.771, 0.411, 12.245], [6.231, 0.988, 11.256], [9.313, 2.744, 8.705], [9.345, 7.212, 11.131], [0.502, 9.185, 8.145], [7.928, 9.766, 15.188], [4.36, 4.216, 22.023], [1.884, 2.461, 23.781], [4.693, 5.966, 23.835], [9.942, 2.458, 23.835], [1.884, 5.963, 23.781], [8.41, 7.746, 18.048], [9.639, 6.056, 18.551], [3.25, 9.463, 22.308], [7.133, 9.464, 23.779], [5.838, 7.712, 23.409], [0.586, 4.208, 23.41], [4.36, 0.714, 22.024], [1.832, 7.713, 21.822], [0.585, 7.709, 23.409], [3.084, 4.357, 18.189], [2.278, 1.899, 17.687], [0.588, 0.709, 23.41], [8.501, 9.462, 22.308], [0.538, 2.143, 19.719], [9.62, 0.656, 17.715], [9.612, 0.71, 22.023], [4.234, 2.697, 18.045], [7.083, 7.709, 21.822], [4.372, 0.698, 18.675], [1.884, 9.461, 23.781], [10.48, 9.118, 15.957], [7.134, 5.964, 23.782], [2.225, 7.823, 15.738], [3.036, 9.473, 20.183], [6.97, 4.209, 19.568], [5.684, 9.314, 20.056], [8.221, 2.192, 20.091], [1.573, 7.913, 19.767], [1.675, 4.247, 19.674], [3.249, 5.965, 22.308], [5.835, 0.712, 23.41], [4.692, 9.462, 23.834], [7.13, 2.461, 23.78], [4.339, 9.165, 18.459], [8.596, 9.571, 16.955], [9.943, 5.96, 23.832], [1.833, 4.212, 21.825], [5.639, 4.313, 17.836], [8.499, 2.459, 22.309], [8.5, 5.96, 22.307], [4.69, 2.465, 23.836], [8.269, 9.644, 20.187], [3.059, 2.562, 20.112], [5.68, 7.626, 18.19], [9.61, 4.208, 22.024], [8.317, 4.512, 18.101], [3.25, 2.464, 22.308], [7.082, 0.711, 21.823], [0.522, 6.094, 20.025], [5.835, 4.213, 23.411], [9.637, 0.69, 19.703], [7.08, 4.214, 21.825], [8.362, 6.054, 20.166], [1.833, 0.714, 21.823], [9.611, 7.711, 22.02], [7.028, 7.746, 19.671], [2.045, 9.756, 17.662], [3.06, 5.784, 20.221], [6.447, 0.661, 19.736], [0.465, 4.571, 17.982], [4.361, 7.714, 22.021], [9.942, 9.46, 23.834], [2.154, 0.789, 19.437], [0.587, 7.534, 17.903], [4.398, 5.948, 18.55], [4.121, 2.476, 15.848], [6.926, 5.11, 15.723], [5.737, 2.57, 19.566], [4.181, 7.606, 12.404], [0.012, 5.408, 14.591], [5.799, 9.722, 14.759], [1.976, 4.864, 15.895], [9.69, 5.665, 11.494], [4.322, 5.226, 11.644], [0.846, 7.43, 13.788], [9.672, 2.884, 17.164], [3.109, 7.565, 18.515], [9.194, 10.404, 12.783], [7.029, 0.041, 17.943], [0.562, 9.768, 19.849], [2.063, 1.096, 15.64], [8.631, 3.6, 15.194]]}, "structure_after_r2SCAN": {"cell_angstrom": [10.5, 10.5, 29.0], "elements": "Si Si O O O O Si Si O Si Si Si O O Si O O O O O Si Si Si O Si Si O O Si Si O Si O O O O O Si Si O O O O O O O O O O O Si O Si O O O Si O O O Si O O O O O O O O Si Si O O O O O O O O Hf Hf O Hf Hf O O Hf O O Hf Hf O O O Hf O O O O O O O Hf O O Hf Hf Hf Hf O O Hf Hf O O O Hf Hf O O O O O O Hf O O Hf Hf O O O O Hf O O Hf O O O Hf O Hf O Pb O Ca O Ca Pb O O Ca Ca O Pb O O Pb O", "tags": "0101000101110111110101010110000011101111000110111011010110100001100110101222221122222221122112121212111111122221122122211121221212122111112211111111111111111111", "positions_angstrom": [[0.085, 1.847, 6.236], [1.154, 8.346, 9.341], [5.733, 1.923, 8.898], [1.723, 4.256, 11.442], [9.48, 2.924, 5.604], [9.494, 8.159, 6.176], [8.336, 3.964, 6.231], [1.607, 8.308, 16.615], [6.788, 7.422, 5.946], [3.024, 4.569, 12.414], [6.764, 1.995, 10.127], [2.164, 9.945, 11.859], [6.843, 3.628, 5.657], [3.535, 0.368, 11.567], [5.326, 4.482, 10.445], [2.692, 5.829, 13.31], [5.539, 9.313, 12.41], [4.525, 5.92, 16.256], [8.656, 5.58, 6.127], [5.157, 7.336, 14.2], [0.212, 9.227, 6.527], [10.573, 4.152, 11.365], [4.4, 2.756, 8.503], [10.095, 3.292, 12.663], [8.275, 7.118, 6.608], [6.813, 7.08, 9.379], [10.467, 7.442, 9.926], [4.267, 8.167, 5.164], [3.259, 9.254, 5.914], [3.869, 7.798, 8.283], [1.657, 8.867, 5.803], [5.261, 3.991, 5.918], [6.046, 3.661, 14.063], [6.14, 5.596, 9.578], [9.698, 8.083, 12.373], [4.216, 2.88, 5.293], [1.807, 9.403, 10.333], [4.836, 2.661, 14.129], [5.076, 0.288, 12.088], [6.505, 3.442, 10.847], [1.594, 2.156, 5.686], [10.28, 0.24, 6.04], [2.362, 7.375, 8.711], [5.308, 7.934, 9.296], [2.502, 8.637, 12.72], [8.092, 7.309, 8.228], [8.275, 1.765, 9.549], [3.525, 3.247, 13.259], [5.147, 1.146, 13.512], [3.715, 9.208, 7.485], [10.179, 3.618, 14.292], [4.739, 8.78, 16.179], [5.203, 6.975, 5.843], [0.815, 2.656, 15.062], [8.313, 3.641, 7.812], [6.257, 5.589, 19.708], [4.277, 7.332, 15.524], [0.012, 2.103, 7.837], [7.803, 7.306, 10.669], [4.516, 6.73, 7.283], [3.172, 1.799, 5.964], [5.078, 5.465, 5.218], [3.427, 1.845, 7.574], [4.054, 3.619, 9.806], [10.095, 3.547, 9.918], [3.462, 0.288, 5.407], [4.916, 3.97, 7.53], [0.952, 0.277, 12.51], [6.292, 0.87, 11.158], [9.313, 2.744, 8.705], [9.4, 7.123, 11.122], [0.502, 9.185, 8.145], [8.313, 9.566, 14.91], [4.738, 3.92, 21.773], [2.262, 2.165, 23.531], [5.07, 5.67, 23.584], [10.32, 2.163, 23.585], [2.262, 5.668, 23.531], [8.789, 7.471, 17.79], [9.999, 5.769, 18.319], [3.628, 9.167, 22.058], [7.51, 9.169, 23.529], [6.216, 7.416, 23.159], [0.964, 3.912, 23.16], [4.738, 0.418, 21.774], [2.21, 7.418, 21.572], [0.963, 7.414, 23.159], [3.433, 4.075, 17.986], [2.612, 1.613, 17.477], [0.966, 0.413, 23.16], [8.878, 9.166, 22.057], [0.901, 1.84, 19.486], [9.989, 0.322, 17.478], [9.99, 0.415, 21.773], [4.57, 2.408, 17.822], [7.461, 7.414, 21.572], [4.741, 0.404, 18.415], [2.262, 9.165, 23.531], [10.84, 8.768, 15.723], [7.512, 5.669, 23.532], [2.586, 7.513, 15.534], [3.421, 9.162, 19.928], [7.322, 3.911, 19.333], [6.066, 9.026, 19.816], [8.591, 1.872, 19.813], [1.979, 7.567, 19.531], [2.015, 3.928, 19.442], [3.627, 5.67, 22.058], [6.213, 0.416, 23.16], [5.07, 9.166, 23.584], [7.508, 2.165, 23.529], [4.729, 8.875, 18.218], [8.955, 9.28, 16.706], [10.321, 5.664, 23.582], [2.21, 3.917, 21.574], [5.997, 4.014, 17.595], [8.877, 2.163, 22.059], [8.878, 5.664, 22.057], [5.068, 2.17, 23.586], [8.642, 9.35, 19.934], [3.431, 2.261, 19.871], [6.061, 7.324, 17.948], [9.988, 3.912, 21.774], [8.667, 4.246, 17.889], [3.628, 2.169, 22.057], [7.46, 0.416, 21.573], [0.874, 5.776, 19.797], [6.213, 3.918, 23.161], [10.031, 0.362, 19.476], [7.458, 3.918, 21.575], [8.732, 5.789, 19.925], [2.21, 0.419, 21.573], [9.989, 7.415, 21.77], [7.407, 7.459, 19.42], [2.406, 9.479, 17.408], [3.401, 5.545, 19.975], [6.827, 0.368, 19.488], [0.803, 4.252, 17.769], [4.739, 7.418, 21.771], [10.32, 9.164, 23.584], [2.532, 0.475, 19.205], [0.972, 7.227, 17.681], [4.763, 5.656, 18.323], [4.367, 2.324, 15.668], [7.148, 4.847, 15.51], [6.099, 2.274, 19.327], [4.3, 7.441, 12.256], [0.153, 5.154, 14.562], [6.128, 9.425, 14.543], [2.238, 4.598, 15.737], [9.81, 5.597, 11.523], [4.422, 5.153, 11.617], [0.934, 7.238, 13.748], [9.958, 2.574, 17.023], [3.491, 7.281, 18.24], [9.288, 10.308, 12.766], [7.376, -0.301, 17.678], [0.95, 9.45, 19.611], [2.311, 0.845, 15.414], [8.822, 3.251, 15.084]]}, "run_times": ["melt and quench of 2 cells with the learned potential PET-MAD, 64 runs (160 atoms): 2,418 to 5,605 s each on 4 vCPUs (AMD EPYC, Intel Xeon).", "r²SCAN relaxation, 128 runs (160 atoms): 101 to 1,026 s each on 16 vCPUs (AMD EPYC, Intel Xeon).", "HSE06 single point, 4 runs (160 atoms): 413 to 654 s each on 16 vCPUs (AMD EPYC)."]}